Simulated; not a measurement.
{"formula": "MgCl2·12H2O", "space_group": "P2_1/c", "property": "band gap", "method": {"name": "HSE06, without phonons or spin–orbit coupling, but for the values that name the coupling", "program": "dft", "known_error": "In our tests on crystals of molecules or rare-gas atoms, HSE06's gap was 2 to 4.6 eV narrower than our G₀W₀'s and 3.8 narrower than one measured band gap, though 0.3 above one edge of absorption."}, "notes": ["Coordinates of k are in the reciprocal axes of the conventional cell."], "structure": {"cell": {"a": 7.312, "b": 14.123, "c": 8.702, "beta": 117.63}, "sites": [["Mg", "2a", 0, 0, 0], ["O", "4e", 0.0247, 0.1269, 0.1266], ["O", "4e", 0.1428, 0.1504, 0.469], ["O", "4e", 0.1961, 0.0563, 0.9162], ["O", "4e", 0.2481, 0.5519, 0.7166], ["O", "4e", 0.3504, 0.0112, 0.6917], ["O", "4e", 0.4251, 0.2109, 0.0867], ["H", "4e", 0.0194, 0.1668, 0.4794], ["H", "4e", 0.0726, 0.1337, 0.2519], ["H", "4e", 0.0786, 0.6757, 0.4288], ["H", "4e", 0.2382, 0.2046, 0.5163], ["H", "4e", 0.2442, 0.5946, 0.8023], ["H", "4e", 0.252, 0.0307, 0.8423], ["H", "4e", 0.2824, 0.1104, 0.978], ["H", "4e", 0.2668, 0.0577, 0.6012], ["H", "4e", 0.3221, 0.5503, 0.1347], ["H", "4e", 0.3935, 0.5387, 0.749], ["H", "4e", 0.4741, 0.7346, 0.4483], ["H", "4e", 0.5035, 0.2043, 0.2126], ["Cl", "4e", 0.2702, 0.6916, 0.0167]], "relaxed_in": "r²SCAN+rVV10", "starting_structure": "a measured one from the Crystallography Open Database"}, "values": {"band_gap_eV": 6.93, "gap_type": "indirect, but nearly direct", "valence_top_at": "zone-boundary point k = (0.5, 0, 0)", "conduction_bottom_at": "Γ", "least_direct_gap_eV": 6.96, "least_direct_gap_at": "Γ", "band_gap_with_spin_orbit_eV": 6.93}, "ground_state": {"method": "r²SCAN+rVV10", "program": "dft", "energy_above_hull_meV_per_atom": 5, "band_gap_eV": 5.85, "magnetic_order": "none"}, "notes_on_the_results": {"notes": ["Spin–orbit coupling doesn't change the gap in r²SCAN on this structure, and so is taken not to change HSE06's."]}, "run_times": {"this_property": ["HSE06 single point with band energies (78 atoms, 10 k-points, bands at 6 k-points): 28 s on 32 vCPUs (AMD EPYC).", "r²SCAN single point, 2 runs (78 atoms): 11 s (12 k-points) and 17 s (60 k-points) on 16 vCPUs.", "r²SCAN single point with band energies, 2 runs (78 atoms, 12 k-points): 11 s (bands at 36 k-points) and 22 s (bands at 81 k-points) on 16 vCPUs (AMD EPYC).", "r²SCAN+SOC single point with band energies (78 atoms, 12 k-points, with a search for the band edges over many further k-points): 30 s on 16 vCPUs (Intel Xeon).", "Together these used 39 vCPU-minutes.", "Of these, the runs added for a study of the band edges with spin–orbit coupling (methods run: r²SCAN, r²SCAN+SOC) used 24 vCPU-minutes.", "A calculation may also rest on runs that weren't added for it."]}}